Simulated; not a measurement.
{"fragment": "Ni(CO)4", "formula": "NiC4O4", "covered_by": "H*, 3 in the cell, or 2.6 a nm²", "face": "NiSi(111)", "about": "Part of a network of reactions for the thermal atomic layer deposition of NiSi on itself. The slab was cut from the crystal at rev-vdW-DF2's lattice (a = 5.156, b = 3.364, c = 5.600 Å), and is 8.2 Å thick, with its lowest 57% of atoms held and Ni and Si outermost. In rev-vdW-DF2 it had the lowest surface energy, by only 1 to 3%, of 39 endings of 9 low-index faces that aren't polar, each in its smallest cell, at chemical potentials midway between those of the film's equilibria with its two neighbouring solids. In rev-vdW-DF2's tests of this slab with Cl, CO and an adatom, a finer k-mesh than the energies' moved an energy of adsorption by up to 0.01 eV (0.8%), a wider cell (where the site was the same) by 0.009 eV (0.7%), and more held layers by 0.03 eV (2.3%), where the percentages are of those energies' mean size.", "method": "Plane-wave PAW DFT in our DFT code. rev-vdW-DF2 made the structures and vibrations, from starts that learned potentials proposed, and r²SCAN+rVV10, optB88-vdW and RPBE are single points on those structures. optB88-vdW is close kin to rev-vdW-DF2, so their agreement shows little. RPBE has no dispersion, so it binds large fragments too weakly, to the slab and to each other. A star marks what is adsorbed. Energies are electronic, with no zero-point energy unless they say so. PET-MAD ran with D3 dispersion. The slab is Ni42Si48, with its lowest 51 atoms held, in a cell of 1.16 nm² by 27.5 Å, with a dipole correction. Its k-mesh is 2×2 shifted for structures and 3×3 shifted for energies, which are extrapolated from a Gaussian smearing of 0.2 eV. Each energy had a search for lower electronic states. rev-vdW-DF2's also tested for a magnet, and the other methods have spin only where it found one. In a bond or a structure the slab's atoms are marked (s) and the layer's (l), and z is from the slab's highest atom under the layer alone. Atoms count as bonded within 1.22 times the sum of their covalent radii plus 0.1 Å, and hollows of different stacking aren't told apart. Wavenumbers are with the slab held still, so by the reduced mass the stretch of a bond to one of its atoms is too low, by up to about half where that atom is much the lighter. The layer is held still too, so the stretch of a heavy atom's bond to one of its light atoms can be several times too low. The layer's copies are spectators, and whatever the equation names is added to them. Every structure has that same count, which stay whole on the slab but are arranged anew, and its energy is taken against the layer alone, as its own search arranged it, which needn't be the lowest way. What is added can squeeze the spectators into the rest of a small cell, which can cost more than on a wide face at this coverage. Only a metal atom that is added, bare or in a complex, may bond to spectators, and not if one of its ligands is their like. Any other bond to one counts as another species, and so as another step. Whether such a layer would form, or last at a process's temperature, isn't tested here.", "the_layer_alone_in_rev-vdW-DF2": {"copies_by_their_bonds": {"H to 1 Si": 3}}, "known_errors": ["Against 9 binding energies of H, O and small molecules on Ru, Rh and Ir, derived from measurements, the mean absolute error was 0.33 eV (29% of the mean size) in rev-vdW-DF2, 0.49 (43%) in r²SCAN+rVV10, 0.33 (29%) in optB88-vdW and 0.29 (25%) in RPBE. In rev-vdW-DF2, all of them were too strong. RPBE's error is mostly that of NH₃ and two alkanes, which it binds too weakly or not at all. In rev-vdW-DF2, 7 differences between them of over 0.2 eV (0.61 on average) were 25% off, and 100% had the right sign. So rev-vdW-DF2 missed our pass mark (0.2 eV and 25%, with differences under 50% off and 85% right in sign). Trends between faces are barely tested. No measured case had a halogen, a precursor or a large ligand, or was on Mo or a compound.", "In all 26 whole reactions that were checked against tabulated enthalpies (of metal halides, carbonyls and RuO₄), all four methods put the way from the gaseous precursor to the film too far uphill, by a mean 1.6 to 1.9 eV a molecule (47% to 57% of the mean size). Their spread doesn't show this error, and how it's shared among the steps is unknown.", "That check is of clean faces. Among spectators only two values were checked, water's binding among O on Ru and CO's barrier to burning among O on Rh (with 0.44 of a layer, against the measured 0.5), and the mean absolute error was 0.18 eV (20% of the mean size) in rev-vdW-DF2, 0.33 (37%) in r²SCAN+rVV10, 0.18 (21%) in optB88-vdW and 0.27 (30%) in RPBE. These are too few for a pass.", "A lower arrangement may exist. A fragment that is no step's reactant has seldom had such a start.", "Of 161 random states and tops on covered faces, a search twice as long from another seed found one lower by over 0.1 eV for 29 (18%), by 1.12 eV at most, and only a higher one for 25. It found one for 1 of the 2 that had none.", "In 14 random cases with no spin in the narrower cells, VASP's r²SCAN+rVV10 gave the saddles' heights over their two ends within 0.008 eV of this program's on average (1.0% of their mean size), and 0.04 eV at worst."], "search": "The learned potential PET-MAD relaxed 56 starts, and then 32 changes to the lowest. The starts brought the free molecule down onto the layer or into a hole in it, or took its poses from the clean face, so a lower form may lie behind a barrier. Some were set aside, as it broke up (2 starts). Another learned potential relaxed the lowest again. DFT relaxed 6 of the proposed structures.", "reaction": "Ni(CO)4(g) → Ni(CO)4*", "its_energy_eV": {"covered": {"rev-vdW-DF2": -0.86, "r²SCAN+rVV10": -1.04, "optB88-vdW": -0.83, "RPBE": 0.52, "range": "1.56 eV, 192% of their mean size (0.21 eV without RPBE)", "signs": "differ, but only by RPBE's"}, "clean": {"rev-vdW-DF2": -1.15, "r²SCAN+rVV10": -1.47, "optB88-vdW": -1.08, "RPBE": 0.5}}, "rise_from_the_clean_face_eV": {"rev-vdW-DF2": 0.29, "r²SCAN+rVV10": 0.44, "optB88-vdW": 0.26, "RPBE": 0.02, "range": "0.42 eV, 166% of their mean size (0.18 eV without RPBE)", "signs": "too near zero to tell"}, "entrance": "PET-MAD pressed the molecule through the layer onto the slab and lifted it off in several ways, and DFT relaxed only the highest point of the lowest one or two, with the height of its centre held and springs that keep its bonds from stretching far, which can raise it. A point whose layer then moved by over 0.8 Å is passed over, so the easiest way in may be lower. It lay 3.6 Å from the slab, and at -0.33 eV against the free molecule in rev-vdW-DF2. So no clear barrier over the gas was seen, but the potential may hide one further in.", "in_rev-vdW-DF2": {"bonded": "Ni to 2 Ni and 1 Si; C to 1 Ni (×2)", "bonded_on_the_clean_face": "Ni to 1 Ni and 2 Si; C to 1 Ni; C to 1 Ni and 2 Si; O to 1 Si", "bonds_to_the_slab_Å": {"Ni1–Si(s)": [2.48], "Ni1–Ni(s)": [2.54, 2.66], "C2–Ni(s)": [1.87], "C6–Ni(s)": [1.84]}, "own_bonds_Å": {"Ni1–C2": 2.06, "C2–O3": 1.17, "Ni1–C4": 1.81, "C4–O5": 1.16, "Ni1–C6": 2.09, "C6–O7": 1.17, "Ni1–C8": 1.79, "C8–O9": 1.14}, "bader_charge_e": -0.49, "bader_charges_e": {"Ni1": 0.46, "C2": 0.78, "O3": -1.1, "C4": 0.83, "O5": -1.09, "C6": 0.78, "O7": -1.1, "C8": 1.03, "O9": -1.08}, "work_function_eV": {"the_layer_alone": 4.91, "with_it": 4.99}, "wavenumbers_cm-1": "42 46 53 67 81 84 101 106 145 188 208 299 317 325 339 368 403 410 420 456 474 483 506 1836 1857 1953 2076", "to_the_nearest_spectators_Å": ["C2–H(l) 2.82", "C6–H(l) 2.83", "O7–H(l) 3.49"], "structure_Å": "Ni1 0.00 0.00 1.89; C2 0.75 -1.89 1.55; O3 1.18 -2.65 2.33; C4 -1.80 0.14 2.08; O5 -2.85 0.11 2.56; C6 1.62 1.29 1.66; O7 2.36 1.74 2.45; C8 0.43 -0.09 3.63; O9 0.64 -0.14 4.75; Ni(s) 0.39 -1.53 -0.25; Si(s) -1.17 0.41 -0.25; Ni(s) 1.11 1.10 -0.11; H(l) -1.78 -3.13 1.44; H(l) -0.07 3.54 1.47; H(l) 5.28 0.11 1.44"}, "doubts": ["Some of these results are doubtful; see the notes after them."], "notes_on_the_results": {"doubts": ["In rev-vdW-DF2 1 of 6 starts of Ni(CO)4* didn't stay as they were. The lowest of those became Ni(CO)3* + CO*, 0.02 eV above the given state, which may be short-lived.", "In rev-vdW-DF2 2 of 5 starts of Ni(CO)4* on the clean face didn't stay as they were. The lowest of those became Ni(CO)3* + CO*, 0.41 eV below the given state, which may be short-lived."]}, "run_times": ["a search for a fragment's layers with the learned potential PET-MAD (117 atoms): 1,780 s on 16 vCPUs (AMD EPYC).", "anneals by molecular dynamics, and relaxations with a learned potential, and not DFT (93 atoms): 86 s on one shared H100.", "relaxations with a learned potential, and not DFT, 2 runs (93 to 102 atoms): 1 to 4 s each on one shared H100.", "rev-vdW-DF2 relaxation of a slab in our DFT code, 11 runs (93 to 102 atoms): 55 to 795 s each on 16 vCPUs (AMD EPYC, Intel Xeon).", "rev-vdW-DF2 single point on a slab in our DFT code, with a search for lower electronic states, 7 runs (93 to 102 atoms): 32 to 1,269 s each on 16 vCPUs (AMD EPYC, Intel Xeon).", "a search for a fragment's poses with the learned potential PET-MAD (99 atoms): 2,211 s on 16 vCPUs (Intel Xeon).", "a search for a fragment's poses among spectators with the learned potential PET-MAD (102 atoms): 936 s on 16 vCPUs (AMD EPYC).", "r²SCAN+rVV10 single point on a slab in our DFT code, with a search for lower electronic states, 4 runs (93 to 102 atoms): 192 to 349 s each on 16 vCPUs (AMD EPYC, Intel Xeon).", "optB88-vdW single point on a slab in our DFT code, with a search for lower electronic states, 4 runs (93 to 102 atoms): 49 to 90 s each on 16 vCPUs (AMD EPYC, Intel Xeon).", "RPBE single point on a slab in our DFT code, with a search for lower electronic states, 4 runs (93 to 102 atoms): 46 to 89 s each on 16 vCPUs (AMD EPYC, Intel Xeon).", "rev-vdW-DF2 force constants of an adsorbate by finite differences in our DFT code, 2 runs (102 atoms): 756 to 2,109 s each on 16 vCPUs (Intel Xeon).", "rev-vdW-DF2 relaxation with a molecule's height held in our DFT code, with the learned potential PET-MAD choosing the steps, 2 runs (102 atoms): 147 to 188 s each on 16 vCPUs (AMD EPYC)."]}